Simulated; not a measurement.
{"series": "A free film of polar orthorhombic (Pca2₁) HfO2 with (111) faces, 3 layers of cations thick, bare", "what_changes": "the strain", "about": "These values are gathered from the members' own records, and the series may have further members that aren't given here. A pair of members is compared in the methods that have both. The methods disagree on it if two put it in opposite orders, each by more than any stated margin, and it's otherwise too close to tell if one is within that margin. Signs are counted likewise. A percentage is null where the mean size is within the margin. Agreement between methods doesn't show that they're right.", "quantities": [{"quantity": "the film's energy over the compound's usual crystal, in meV per cation", "methods_and_checks": ["Single points, in VASP unless another code is named, on r²SCAN+rVV10 structures that the learned potential PET-MAD searched, at 0 K with static nuclei. One-shot HSE06 is HSE06's energy and levels on r²SCAN+rVV10's orbitals, without self-consistency. r²SCAN+rVV10's bare surface energies, as means over Wulff shapes, against 17 measured on oxides, nearly all by calorimetry on powders: 28% off on average (our mark is 25%), and 7 are too large in size; the changes between them are 79% off (mark 50%), and 37 of 49 go the right way. This missed our marks. The measurements disagree too: monoclinic ZrO2 has 3.45 J/m² by its heat of solution (Radha et al., 2009), and 1.93 by that of adsorbing water (Drazin and Castro, 2015). r²SCAN+rVV10's shifts of the outer atoms, against 18 from diffraction on TiO2, Al2O3, MgO and ZnO: 64% off on average (our mark is 40%), and 12 are too large in size; 16 of 18 have the right sign. This missed our marks. A search with twice the effort, from another seed, found a lower form, by over 0.02 J/m², in 0 of 40 bare films that keep their phase. The largest gain was 0.00 J/m², or 0% of their mean surface energy. The records give the forms so found, but a film with no such start may have missed as much."], "members": [{"member": "at its crystal's own lattice", "note": "Its faces have over 11 μC/cm² of uncancelled charge.", "r²SCAN+rVV10": 829.4, "r²SCAN": 728.6, "PBEsol": 688.7, "LDA": 790.7, "one-shot HSE06": 674.5, "HSE06": 672.8}, {"member": "with its lattice free", "note": "Its faces have over 11 μC/cm² of uncancelled charge.", "r²SCAN+rVV10": 793.9, "r²SCAN": 701.7, "PBEsol": 657.2, "LDA": 734.8, "one-shot HSE06": 644.6, "HSE06": 642.9}], "agreement": {"margin": 5.0, "all methods": {"on_each_member's_sign": {"agree": 2, "disagree": 0}, "on_each_pair's_order": {"agree": 1, "disagree": 0}}, "r²SCAN against r²SCAN+rVV10": {"on_each_member's_sign": {"agree": 2, "disagree": 0}, "on_each_pair's_order": {"agree": 1, "disagree": 0}, "mean_difference": -96.5, "mean_absolute_difference_as_percent_of_the_mean_size": 11.9, "mean_absolute_difference_in_changes_between_members_as_percent_of_their_mean_size": 24.2}, "PBEsol against r²SCAN+rVV10": {"on_each_member's_sign": {"agree": 2, "disagree": 0}, "on_each_pair's_order": {"agree": 1, "disagree": 0}, "mean_difference": -139.0, "mean_absolute_difference_as_percent_of_the_mean_size": 17.1, "mean_absolute_difference_in_changes_between_members_as_percent_of_their_mean_size": 11.3}, "LDA against r²SCAN+rVV10": {"on_each_member's_sign": {"agree": 2, "disagree": 0}, "on_each_pair's_order": {"agree": 1, "disagree": 0}, "mean_difference": -48.9, "mean_absolute_difference_as_percent_of_the_mean_size": 6.0, "mean_absolute_difference_in_changes_between_members_as_percent_of_their_mean_size": 57.5}, "one-shot HSE06 against r²SCAN+rVV10": {"on_each_member's_sign": {"agree": 2, "disagree": 0}, "on_each_pair's_order": {"agree": 1, "disagree": 0}, "mean_difference": -152.0, "mean_absolute_difference_as_percent_of_the_mean_size": 18.7, "mean_absolute_difference_in_changes_between_members_as_percent_of_their_mean_size": 15.8}, "HSE06 against r²SCAN+rVV10": {"on_each_member's_sign": {"agree": 2, "disagree": 0}, "on_each_pair's_order": {"agree": 1, "disagree": 0}, "mean_difference": -154.0, "mean_absolute_difference_as_percent_of_the_mean_size": 18.9, "mean_absolute_difference_in_changes_between_members_as_percent_of_their_mean_size": 15.8}}}, {"quantity": "the film's gap, in eV", "methods_and_checks": ["Single points, in VASP unless another code is named, on r²SCAN+rVV10 structures that the learned potential PET-MAD searched, at 0 K with static nuclei. One-shot HSE06 is HSE06's energy and levels on r²SCAN+rVV10's orbitals, without self-consistency. The crystals' ionisation energies in HSE06, one-shot or self-consistent, against 9 from photoemission on oxides and GaN: 7% off on average (our mark is 10%), and 3 are too large in size; the changes between them are 71% off (mark 50%), and 24 of 27 go the right way. This missed our marks. A search with twice the effort, from another seed, found a lower form, by over 0.02 J/m², in 0 of 40 bare films that keep their phase. The largest gain was 0.00 J/m², or 0% of their mean surface energy. The records give the forms so found, but a film with no such start may have missed as much. One-shot gaps are wider than self-consistent ones by 10% in TiO2, 32% in CeO2, and within 5% of them in our other compounds that had both."], "members": [{"member": "at its crystal's own lattice", "note": "Its faces have over 11 μC/cm² of uncancelled charge.", "r²SCAN+rVV10": 3.84, "one-shot HSE06": 5.01, "HSE06": 4.82}, {"member": "with its lattice free", "note": "Its faces have over 11 μC/cm² of uncancelled charge.", "r²SCAN+rVV10": 3.95, "one-shot HSE06": 5.17, "HSE06": 4.97}], "agreement": {"margin": 0.05, "all methods": {"on_each_member's_sign": {"agree": 2, "disagree": 0}, "on_each_pair's_order": {"agree": 1, "disagree": 0}}, "one-shot HSE06 against r²SCAN+rVV10": {"on_each_member's_sign": {"agree": 2, "disagree": 0}, "on_each_pair's_order": {"agree": 1, "disagree": 0}, "mean_difference": 1.19, "mean_absolute_difference_as_percent_of_the_mean_size": 30.7, "mean_absolute_difference_in_changes_between_members_as_percent_of_their_mean_size": 45.5}, "HSE06 against r²SCAN+rVV10": {"on_each_member's_sign": {"agree": 2, "disagree": 0}, "on_each_pair's_order": {"agree": 1, "disagree": 0}, "mean_difference": 1.0, "mean_absolute_difference_as_percent_of_the_mean_size": 25.7, "mean_absolute_difference_in_changes_between_members_as_percent_of_their_mean_size": 36.4}}}, {"quantity": "the vacuum's level beside the polarisation's negative face, over that beside its positive one, in eV", "methods_and_checks": ["Single points, in VASP unless another code is named, on r²SCAN+rVV10 structures that the learned potential PET-MAD searched, at 0 K with static nuclei. One-shot HSE06 is HSE06's energy and levels on r²SCAN+rVV10's orbitals, without self-consistency. It hasn't been checked against measurements. A search with twice the effort, from another seed, found a lower form, by over 0.02 J/m², in 0 of 40 bare films that keep their phase. The largest gain was 0.00 J/m², or 0% of their mean surface energy. The records give the forms so found, but a film with no such start may have missed as much."], "members": [{"member": "at its crystal's own lattice", "note": "Its faces have over 11 μC/cm² of uncancelled charge.", "r²SCAN+rVV10": 1.19, "r²SCAN": 1.19, "PBEsol": 1.08, "LDA": 1.08}, {"member": "with its lattice free", "note": "Its faces have over 11 μC/cm² of uncancelled charge.", "r²SCAN+rVV10": 1.39, "r²SCAN": 1.39, "PBEsol": 1.27, "LDA": 1.27}], "agreement": {"margin": 0.05, "all methods": {"on_each_member's_sign": {"agree": 2, "disagree": 0}, "on_each_pair's_order": {"agree": 1, "disagree": 0}}, "r²SCAN against r²SCAN+rVV10": {"on_each_member's_sign": {"agree": 2, "disagree": 0}, "on_each_pair's_order": {"agree": 1, "disagree": 0}, "mean_difference": 0.0, "mean_absolute_difference_as_percent_of_the_mean_size": 0.0, "mean_absolute_difference_in_changes_between_members_as_percent_of_their_mean_size": 0.0}, "PBEsol against r²SCAN+rVV10": {"on_each_member's_sign": {"agree": 2, "disagree": 0}, "on_each_pair's_order": {"agree": 1, "disagree": 0}, "mean_difference": -0.115, "mean_absolute_difference_as_percent_of_the_mean_size": 8.9, "mean_absolute_difference_in_changes_between_members_as_percent_of_their_mean_size": 5.0}, "LDA against r²SCAN+rVV10": {"on_each_member's_sign": {"agree": 2, "disagree": 0}, "on_each_pair's_order": {"agree": 1, "disagree": 0}, "mean_difference": -0.115, "mean_absolute_difference_as_percent_of_the_mean_size": 8.9, "mean_absolute_difference_in_changes_between_members_as_percent_of_their_mean_size": 5.0}}}, {"quantity": "the polar shift in the film's middle, as a percentage of the crystal's", "methods_and_checks": ["Single points, in VASP unless another code is named, on r²SCAN+rVV10 structures that the learned potential PET-MAD searched, at 0 K with static nuclei. One-shot HSE06 is HSE06's energy and levels on r²SCAN+rVV10's orbitals, without self-consistency. It hasn't been checked against measurements. A search with twice the effort, from another seed, found a lower form, by over 0.02 J/m², in 0 of 40 bare films that keep their phase. The largest gain was 0.00 J/m², or 0% of their mean surface energy. The records give the forms so found, but a film with no such start may have missed as much."], "members": [{"member": "at its crystal's own lattice", "note": "Its faces have over 11 μC/cm² of uncancelled charge.", "r²SCAN+rVV10": 76.0}, {"member": "with its lattice free", "note": "Its faces have over 11 μC/cm² of uncancelled charge.", "r²SCAN+rVV10": 73.0}]}]}